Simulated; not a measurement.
{"formula": "Ag4MnTe4", "space_group": "I-42m", "property": "relaxed structure and formation energy", "method": {"name": "r²SCAN+rVV10", "program": "dft"}, "notes": ["A learned potential took the relaxation's first steps, and DFT finished it. No distortion of lower symmetry was looked for, except any that an order of spins or orbitals brings, so the crystal may be unstable against one.", "The values with spin–orbit coupling rest on a further run, with no atom moved and the spins started along c. All the others leave it out.", "The hull is built from a list of measured and predicted phases of these elements, in the same method. Most of those were relaxed by a learned potential and then loosely by DFT, which in a few left the potential's cell as it was.", "In our tests the cohesive energies of 22 transition metals missed by 0.4 eV per atom on average, and a compound carries its elements' errors in proportion.", "The states at the Fermi level are averaged over about 0.1 eV.", "A label such as Ag1 counts that element's sites, in the structure's order.", "The formation energy is relative to fcc Ag, antiferromagnetic δ-Mn (lower in r²SCAN+rVV10 than its usual form) and trigonal Te.", "Our list of phases has no other structure of this formula, so none was compared.", "r²SCAN+rVV10 can give a metal moments that are too large, or that the real one lacks, and can choose the wrong order."], "caution": "Some of these results are doubtful; see the notes after them.", "values": {"formation_energy_eV_per_atom": -0.083, "energy_above_hull_meV_per_atom": 108, "cohesive_energy_eV_per_atom": 2.99, "band_gap_eV": 0.0, "states_at_fermi_level_per_eV_per_atom": 0.53, "unenhanced_sommerfeld_coefficient_mJ_per_K2_per_mol_of_atoms": 1.25, "density_g_per_cm3": 6.49, "volume_Å3_per_atom": 28.36, "magnetic_order": "antiferromagnetic", "kind_of_order_is_decided_in_this_method": false, "net_moment_μB_per_formula_unit": 0.0, "formation_energy_with_spin_orbit_eV_per_atom": -0.083, "band_gap_with_spin_orbit_eV": 0.0, "states_at_fermi_level_with_spin_orbit_per_eV_per_atom": 0.51, "dimensions_of_bonding": 3, "is_polar": false, "nearest_neighbours_Å": {"Ag–Te": 2.72, "Mn–Te": 2.77}, "neighbours": {"Ag1": "4 Te at 2.74 Å and 2 Mn at 3.14 Å [AgTe₄ tetrahedron]", "Ag2": "4 Te (2 at 2.72 and 2 at 2.79 Å) and 1 Mn at 3.12 Å [AgTe₄ tetrahedron, angles 103 to 112°]", "Mn": "4 Te at 2.77 Å and 6 Ag (2 at 3.12 and 4 at 3.14 Å) [MnTe₄ tetrahedron]", "Te": "4 Ag (1 at 2.72, 2 at 2.74 and 1 at 2.79 Å) and 1 Mn at 2.77 Å"}, "lowest_mixture_of_other_formulas": [{"formula": "Ag2Te", "space_group": "P2_1/c", "share_of_atoms": 0.667, "formation_energy_eV_per_atom": -0.081, "structure_is_from": "the Materials Project"}, {"formula": "MnTe2", "space_group": "P-3m1", "share_of_atoms": 0.333, "formation_energy_eV_per_atom": -0.41, "structure_is_by_analogy": true}], "energy_above_that_mixture_meV_per_atom": 108}, "structure": {"cell": {"a": 6.289, "c": 12.904}, "sites": [["Ag", "4c", 0, 0.5, 0], ["Ag", "4e", 0, 0, 0.2416], ["Mn", "2a", 0, 0, 0], ["Te", "8i", 0.2543, 0.2543, 0.1244]], "relaxed_in": "r²SCAN+rVV10", "before_relaxation": {"source": "a calculated one from the Alexandria database", "space_group": "I-42m", "cell": {"a": 6.446, "c": 12.803}, "sites": [["Ag", "4c", 0, 0.5, 0], ["Ag", "4e", 0, 0, 0.2479], ["Mn", "2a", 0, 0, 0], ["Te", "8i", 0.2454, 0.2454, 0.1225]]}}, "notes_on_the_results": {"notes": ["Through its 4 Te, Ag1 shares edges with 2 Mn, and corners with 12 Ag (Ag–Te–Ag 108 to 112°). Through its 4 Te, Ag2 shares an edge with 1 Mn, and corners with 12 Ag (Ag–Te–Ag 108 to 112°) and 2 Mn. Through its 4 Te, Mn shares edges with 6 Ag, and corners with 4 Ag.", "The MnTe₂ in the mixture lies 5 meV per atom below a measured form, which is in space group Pa-3 (COD 1011352).", "The magnetic order is undecided, since the lowest states are too close to rank with confidence.", "In its magnetic order, a distortion strains the crystal by up to 0.3% and shifts atoms by up to 0.03 Å, which is averaged out in the structure that is given."], "on_the_method": {"known_error": "On compounds with a large volume per atom in our tests, it missed measured formation enthalpies by 0.06 eV per atom and volumes by 1.7% on average. Its competing phases and elements may have used any of our builds. Put on one zero, their energies agreed within 0.13 meV per atom in nine of ten, but about one magnetic run in fifty ended in another state."}}, "run_times": {"relaxation_and_ground_state": ["The learned potential PET-OMat, first guess at the structure, which DFT may not use (9 atoms): 10 s on 4 vCPUs (AMD EPYC).", "r²SCAN+rVV10 single point, 5 runs (9 atoms, spin-polarised): from 14 s (32 k-points) to 26 s (200 k-points, light settings) on 4 vCPUs (AMD EPYC), summing to 96 s.", "r²SCAN+rVV10 single point, 8 runs (spin-polarised): from 11 s (9 atoms, 256 k-points, light settings) to 56 s (18 atoms, 216 k-points) on 16 vCPUs (AMD EPYC), summing to 3.9 min.", "r²SCAN+rVV10 relaxation, 4 runs (spin-polarised): from 26 s (9 atoms, 147 k-points, 6 steps) to 61 s (18 atoms, 72 k-points, 6 steps) on 16 vCPUs (AMD EPYC), summing to 2.7 min.", "r²SCAN+rVV10 relaxation (18 atoms, 72 k-points, spin-polarised, 7 steps): 19 min on 16 vCPUs (AMD EPYC).", "r²SCAN+rVV10 single point, 2 runs (18 atoms, 192 k-points, spin-polarised): 5.4 to 5.5 min each on 32 vCPUs (AMD EPYC).", "r²SCAN+rVV10 single point with band energies (18 atoms, 216 k-points, bands at 95 k-points, spin-polarised): 98 s on 16 vCPUs (AMD EPYC).", "r²SCAN+rVV10 single point with density of states (18 atoms, 48 k-points, 384-point k-mesh for the density of states, spin-polarised): 57 s on 16 vCPUs (AMD EPYC).", "r²SCAN+rVV10+SOC single point with density of states (18 atoms, 48 k-points, 384-point k-mesh for the density of states): 99 s on 16 vCPUs (AMD EPYC).", "Together these used 14 vCPU-hours."]}}